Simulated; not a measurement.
{"formula": "NbVFe2", "space_group": "P4/mmm", "property": "electric field gradients and quadrupole couplings", "method": {"name": "r²SCAN", "program": "dft", "known_error": "In our tests on 74 crystals, none a known magnet or with a U, 83 quadrupole couplings lay typically 10% from the measured ones, but small ones can be far off, and in four salts with nearly degenerate d orbitals Fe's Mössbauer splittings were mostly 1.6 to 3 times too large."}, "notes": ["The gradients are for atoms at rest. Vzz is the tensor's principal value of largest size. A coupling is the size of eQVzz/h, for the isotope's tabulated quadrupole moment Q (Stone, IAEA, INDC(NDS)-0833, 2021).", "The gradients are those of the magnetic state, whose order, uneven filling of the orbitals or slight distortion can give a site a gradient or an asymmetry that the structure's symmetry forbids. Where it makes a site's atoms differ, the largest is given. An NQR line leaves out the hyperfine field of that order, which would split it.", "The remaining notes are on the crystal's structure and ground state.", "r²SCAN puts the magnetic metals Cr, Fe and Co too low in energy beside many of their compounds, so one that has been made can seem unstable, most of all where that element is among its competing phases.", "r²SCAN can give a metal moments that are too large, or that the real one lacks, and can choose the wrong order."], "caution": "Some of these results are doubtful; see the notes after them.", "values": {"sites": {"Nb": {"Vzz_1e21_V_per_m2": 0.31, "asymmetry": 0.0, "Vzz_axis": "along c", "isotope": "93Nb", "quadrupole_coupling_size_MHz": 2.38, "highest_NQR_line_MHz": 0.396}, "V": {"Vzz_1e21_V_per_m2": -0.06, "asymmetry": 0.0, "isotope": "51V", "quadrupole_coupling_size_MHz": 0.078, "highest_NQR_line_MHz": 0.017}, "Fe": {"Vzz_1e21_V_per_m2": -0.64, "asymmetry": 0.0}}}, "structure": {"cell": {"a": 2.959, "c": 6.239}, "sites": [["Nb", "1a", 0, 0, 0], ["V", "1b", 0, 0, 0.5], ["Fe", "2h", 0.5, 0.5, 0.2742]], "relaxed_in": "r²SCAN", "starting_structure": "a calculated one from the Alexandria database"}, "ground_state": {"method": "r²SCAN", "program": "dft", "energy_above_hull_meV_per_atom": 103, "magnetic_order": "ferrimagnetic"}, "notes_on_the_results": {"notes": ["By Löwdin's projections, Nb's d orbitals hold 4.49 electrons, and dxy + dx²−y² − (dxz + dyz)/2 − dz² is +0.08, with z along the axis of Vzz. These counts move charge from anions to cations, so they compare only between sites with like neighbours, and to about 0.03 electron. A positive imbalance makes Vzz more positive, but uneven p orbitals, which aren't counted, often outweigh it.", "At V and Fe, a coarser mesh of k-points may change the gradient by up to a quarter, or by 0.04 × 10²¹ V/m² where it is small."]}, "run_times": {"this_property": ["r²SCAN single point with electric field gradients, 2 runs (4 atoms, spin-polarised): 26 s (7,056 k-points) and 1.9 min (18,432 k-points) on 16 vCPUs.", "r²SCAN single point (4 atoms, 3,872 k-points, spin-polarised): 47 s on 4 vCPUs (AMD EPYC).", "Together these used 40 vCPU-minutes."]}}